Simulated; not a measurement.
{"formula": "CsHfCl14", "space_group": "P1", "property": "magnetic ordering temperature, exchange couplings and magnons", "method": {"name": "r²SCAN+rVV10 fit to collinear orders' energies, with a classical Monte Carlo", "program": "The DFT code and UppASD 6.0.2", "known_error": "Our tests had too few crystals with such spins to give its error."}, "notes": ["These values belong to the calculated collinear order, which may well not be the real one, and another order would have others.", "The couplings are from the energies of collinear orders, with the relaxed crystal held. 12 runs were made, in cells of up to 32 atoms. The k-meshes have 20 to 27 points.", "The Curie–Weiss temperature is much rougher than an ordering temperature, and can have the wrong sign where couplings compete.", "A coupling's neighbours are the number of such pairs that an atom of its first site has, on average.", "With the same couplings, quantum spins S would have mean-field and Curie–Weiss temperatures (S + 1)/S times as large as these classical ones.", "An element's sites are numbered as they come in the structure.", "The values leave out spin–orbit coupling.", "The remaining notes are on the crystal's structure and ground state.", "Where the moments lie on non-metals, the gap in r²SCAN+rVV10 can be far narrower than a hybrid functional's.", "r²SCAN+rVV10 can choose the wrong magnetic order, or give one to a crystal that really has none."], "caution": "Some of these results are doubtful; see the notes after them.", "structure": {"cell": {"a": 7.98, "b": 7.078, "c": 9.259, "alpha": 87.04, "beta": 109.45, "gamma": 101.15}, "sites": [["Cs", "1a", 0, 0, 0], ["Hf", "1a", 0.3674, 0.5976, 1.0202], ["Cl", "1a", 0.1174, 0.773, 0.5268], ["Cl", "1a", 0.2478, 0.3824, 0.7778], ["Cl", "1a", 0.4075, 0.2933, 1.1644], ["Cl", "1a", 0.3357, 0.8809, 0.8601], ["Cl", "1a", 0.4027, 0.7716, 0.2408], ["Cl", "1a", 0.4932, 0.3425, 0.472], ["Cl", "1a", 0.5595, 0.3856, 0.7001], ["Cl", "1a", 0.6684, 0.6123, 1.0122], ["Cl", "1a", 0.7961, 0.1991, 0.2629], ["Cl", "1a", 0.6024, -0.1047, 0.6677], ["Cl", "1a", 0.8178, 0.8568, 0.6111], ["Cl", "1a", 1.0675, 0.2379, 0.3522], ["Cl", "1a", 0.9384, 0.7026, 0.315], ["Cl", "1a", 1.0357, 0.5004, 0.9508]], "relaxed_in": "r²SCAN+rVV10", "starting_structure": "a calculated one from the Alexandria database"}, "values": {"curie_temperature_K": 0.91, "mean_field_temperature_K": 2.3, "curie_weiss_temperature_K": 2.3, "model_keeps_the_order": true, "magnon_bandwidth_meV": 2.4, "mean_spins_with_what_they_induce_μB": {"Cl2": 1.0}, "chief_couplings": [{"pair": "Cl2–Cl2", "distance_Å": 7.08, "neighbours": 2, "J_meV": 0.01}, {"pair": "Cl2–Cl2", "distance_Å": 7.98, "neighbours": 2, "J_meV": 0.27}, {"pair": "Cl2–Cl2", "distance_Å": 9.26, "neighbours": 2, "J_meV": 0.02}]}, "ground_state": {"method": "r²SCAN+rVV10", "program": "dft", "energy_above_hull_meV_per_atom": 77, "magnetic_order": "ferromagnetic", "kind_of_order_is_decided_in_this_method": false}, "notes_on_the_results": {"notes": ["No d or f shell in it has a moment of over 0.25 μB, so the model takes the atoms with the largest moments for its spins. Such moments needn't act as rigid spins, so its temperatures may be far off.", "They are fitted to E = −Σ J e·e over pairs of unit vectors, so a positive J favours parallel spins. There are 3 couplings, out to 9.3 Å, which take in those of longer bonds. The fit misses the energies by 0.00 meV per spin, where those energies span 0.60 meV per spin.", "All of one atom's couplings add up to: Cl2 +0.60 meV.", "In the model this order is stable against every small turn, so no spiral, canting or other order lies lower.", "The order's stiffness depends on distant couplings, which stand in for all longer ones, so the Monte Carlo's figure is rough.", "The magnons are from linear spin-wave theory without anisotropy, and the stiffness D of ħω = Dq² is 4.4 meV Å², the geometric mean of three principal values that run from 0.75 to 35. That is an exchange stiffness A of 0.00 pJ/m. But the long waves depend too much on distant couplings for that to be given as a value.", "The remaining notes are on the crystal's structure and ground state.", "The crystal's relaxation moved far from the starting structure.", "The magnetic order is undecided, since the lowest states are too close to rank with confidence. The spins lie 7.1 Å or more apart and hardly couple, so they would be paramagnetic at all but the lowest temperatures."]}, "run_times": {"this_property": ["r²SCAN+rVV10 single point, 12 runs (32 atoms, spin-polarised): from 31 s to 75 s (both of those: 24 k-points) on 16 vCPUs (Intel Xeon), summing to 10 min.", "UppASD, classical Heisenberg Monte Carlo temperature scan with the model's ground state and spin waves (1 spin and 3 couplings per cell, supercells of some thousands of spins): 17 s on 16 vCPUs (Intel Xeon).", "Together these used 2.9 vCPU-hours."]}}